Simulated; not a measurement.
{"formula": "KSnSb", "space_group": "P6_3mc", "property": "relaxed structure and formation energy", "method": {"name": "r²SCAN+rVV10", "program": "dft", "known_error": "On compounds with a large volume per atom in our tests, it missed measured formation enthalpies by 0.06 eV per atom and volumes by 1.7% on average. Its competing phases and elements may have used one too. Put on one zero, their energies agreed within 0.13 meV per atom in nine of ten, but about one magnetic run in fifty ended in another state."}, "notes": ["A learned potential took the relaxation's first steps, and DFT finished it. No distortion of lower symmetry was looked for, except any that an order of spins or orbitals brings, so the crystal may be unstable against one.", "The values with spin–orbit coupling rest on a further run, with no atom moved. All the others leave it out.", "The hull is built from a list of measured and predicted phases of these elements, in the same method. Most of those were relaxed by a learned potential and then loosely by DFT, which in a few left the potential's cell as it was.", "The formation energy is relative to bcc K, grey Sn and rhombohedral Sb.", "Our list of phases has no other structure of this formula, so none was compared.", "Without spin–orbit coupling, a narrow gap in r²SCAN+rVV10 of a compound of Sb, Te, Hg or Tl can be too wide as well as too narrow.", "With spin–orbit coupling a gap in r²SCAN+rVV10 is usually too narrow, so it needn't be nearer the real one than the gap without."], "caution": "Some of these results are doubtful; see the notes after them.", "values": {"formation_energy_eV_per_atom": -0.43, "energy_above_hull_meV_per_atom": 0, "cohesive_energy_eV_per_atom": 2.82, "band_gap_eV": 0.58, "gap_is_direct": false, "least_direct_gap_eV": 0.63, "density_g_per_cm3": 4.31, "volume_Å3_per_atom": 35.94, "magnetic_order": "none", "formation_energy_with_spin_orbit_eV_per_atom": -0.429, "band_gap_with_spin_orbit_eV": 0.46, "least_direct_gap_with_spin_orbit_eV": 0.55, "dimensions_of_bonding": 3, "is_polar": true, "nearest_neighbours_Å": {"Sn–Sb": 2.9, "K–Sb": 3.53}, "neighbours": {"K": "3 Sb at 3.53 Å, 3 Sn at 3.63 Å and 6 K at 4.38 Å [1 more Sb at 4.03 Å]", "Sn": "3 Sb at 2.90 Å and 3 K at 3.63 Å", "Sb": "3 Sn at 2.90 Å and 3 K at 3.53 Å [1 more K at 4.03 Å]"}, "lowest_mixture_of_other_formulas": [{"formula": "K6Sn3Sb5", "space_group": "Pmmn", "share_of_atoms": 0.718, "formation_energy_eV_per_atom": -0.492, "structure_is_by_analogy": true}, {"formula": "KSn3Sb3", "space_group": "Pnma", "share_of_atoms": 0.179, "formation_energy_eV_per_atom": -0.217, "structure_is_by_analogy": true}, {"formula": "Sn", "share_of_atoms": 0.103}], "energy_above_that_mixture_meV_per_atom": -38}, "measured": ["Measured at an unlisted temperature: a = 4.350 Å and c = 13.141 Å (Eisenmann and Klein, Zeitschrift für anorganische und allgemeine Chemie, 1991; COD 1008470). The relaxed volume is 0.1% larger. In the measured cell, the relaxed fractional coordinates put every atom within 0.02 Å of its measured place.", "The measured optical gap is 0.54 eV, from a Tauc plot for an indirect gap, at an unstated temperature, by diffuse reflectance, taken here to be of the form with space group P6_3mc (Arguilla et al., Journal of Materials Chemistry C, 2017).", "Measured: volume 35.89 Å³/atom (diffraction)."], "structure": {"cell": {"a": 4.381, "c": 12.975}, "sites": [["K", "2b", "1/3", "2/3", 0], ["Sn", "2a", 0, 0, 0.2009], ["Sb", "2b", "1/3", "2/3", 0.3106]], "relaxed_in": "r²SCAN+rVV10", "before_relaxation": {"source": "a measured one from the Crystallography Open Database", "space_group": "P6_3mc", "cell": {"a": 4.35, "c": 13.141}, "sites": [["K", "2b", "1/3", "2/3", 0], ["Sn", "2a", 0, 0, 0.2018], ["Sb", "2b", "1/3", "2/3", 0.3095]]}}, "notes_on_the_results": {"notes": ["With a gap as narrow as this crystal's, r²SCAN+rVV10 can put the wrong valley lowest, as it does in Ge.", "The relaxed crystal is itself among the listed phases, one from the Materials Project, and the Materials Project or the COD lists a sample in its space group.", "No moments survive from a start with parallel spins.", "The band gap is indirect, from a point near k = (0.03, 0.02, 0) to a point near k = (0.35, 0, 0). The least direct gap lies at Γ. Here k is in the reciprocal axes of the conventional cell."]}, "run_times": {"relaxation_and_ground_state": ["r²SCAN+rVV10 single point, 2 runs (6 atoms): 6 s (72 k-points) and 13 s (50 k-points, spin-polarised) on 4 vCPUs (AMD EPYC).", "r²SCAN+rVV10 relaxation, 2 runs (6 atoms): 20 s (147 k-points, 7 steps) and 25 s (243 k-points, 6 steps) on 4 vCPUs (AMD EPYC).", "r²SCAN+rVV10 single point with band energies, 4 runs (6 atoms, 147 k-points): from 9 s (bands at 14 k-points) to 16 s (bands at 72 k-points) on 4 vCPUs (AMD EPYC), summing to 45 s.", "r²SCAN+rVV10+SOC single point with band energies, 2 runs (6 atoms, 72 k-points): 9 s (with a search for the band edges over many further k-points) and 11 s (bands at 10 k-points) on 16 vCPUs (AMD EPYC).", "Together these used 13 vCPU-minutes."]}}